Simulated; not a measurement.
{"film": "amorphous In–Ga–Zn oxide (In:Ga:Zn = 1:2:1)", "defect": "an oxygen vacancy", "method": "Plane-wave PAW DFT in VASP 6.6.1, with the potentials In_d, Ga_d_GW, Zn, O and H, at 450 eV, in a periodic amorphous cell of about 72 metal atoms, made self-consistent at the one k-point (¼, ¼, ¼). Each run begins with a rough one in PBEsol, which in a charged cell gives a BRMIX warning, as it starts from neutral atoms. Every run is a single point at a structure that r²SCAN relaxed in our DFT code, in a cell that a learned potential had quenched. A defect's structure is a minimum from a search about one site. It needn't be the lowest there, nor its charge the stable one. The cell has one defect for about 100 O, and a uniform background cancels any charge. Its O are matched to the perfect film's by the least movement, which also names any vacant site, and a distance from the defect is from the nearest of that site and its H. r²SCAN and LAK are meta-GGAs, and HSE06 is a screened hybrid. A shift is a core electron's binding energy, as XPS sees it, less its element's mean in the perfect cell. An initial-state shift has no hole, and is that of the depth of r²SCAN's 1s level, for the metals too. A shift with the hole comes from the cost in total energy of taking an electron from one atom's O 1s, In 3d, Ga 2p or Zn 2p shell and out of the cell, while the valence electrons relax, without spin, and the atoms and the other core electrons are held. That cost less the 1s level's depth is set against its mean over eight O, or two atoms of that metal, drawn at random from the perfect cell, and the difference is added to the initial-state shift. A defect's cell is aligned with the perfect one on the levels of the half of the atoms that lie furthest from the defect. The atoms described are any hydroxyl's O, the nearest metal to any H on metal and, where electrons are trapped, the nearby metal or pair of metals whose spheres gain most s electrons in r²SCAN. Beside an H, those must also match the metals that hold the electrons in our DFT code. If that leaves no O or no metal, the most changed one is added, which is that within 4 Å whose 1s level the defect moves most, up or down. In, Ga and Zn count as bonded to O within 2.65, 2.35 and 2.5 Å, and to H within 2.45, 2.2 and 2.25, and H to O within 1.3.", "film's_making": "The film is modelled by 8 cubic, periodic and stoichiometric cells of 171 atoms, with no surface and no hydrogen of their own. A learned potential cooled each from a melt, at 10 K/ps from 1,900 to 700 K, at no pressure. r²SCAN relaxed the cells to zero pressure, though a cube keeps a shear stress of about 1 GPa, and aged them: it put a vacancy (neutral, and +2) or a proton at each O, or a hydride beside each metal atom, relaxed, undid that and relaxed again, and kept any form that was over 0.04 eV lower with no O–O or metal–metal bond. A wider search can still find lower ones. A sputtered or ALD film isn't made so, and its structure may differ.", "known_errors": "An initial-state shift can have the wrong sign beside a defect: in our first 450 or so defects, r²SCAN's hole added 0.4 to 1.0 eV at a hydroxyl, and took 0.3 to 1.0 eV from a metal with trapped electrons, 0.2 ± 0.1 from a hydride's metal and 0.1 ± 0.2 from an O beside a vacancy. Beside a charged defect that was alone, with no free carriers, the shifts would be roughly 0.2 eV higher for each positive charge and lower for each negative one, which can be 100% of them, and that isn't added. The few drawn atoms leave the zero of the shifts with a hole unsure by about 0.04 eV, or 8% of a shift of 0.5 eV. In five defects' cells, a cutoff of 600 eV or four k-points moved r²SCAN's shifts by at most 0.01 eV, or 2% of their mean size. Between gases, such shifts were within about 5% of those of PySCF with all electrons, though each metal had only two or three gases. No larger cell was tried, and no second code has repeated a film.", "lab_check": "Against hydroxyls' measured O 1s shifts in eight crystalline hydroxides and oxyhydroxides, r²SCAN's were 14% (0.16 eV) off on average, mostly too small, which passes our bar of 25%. LAK's and HSE06's were 12% off. In amorphous InGaZnO₄, ZnGa₂O₄ and ZnAl₂O₄, seven separations of O 1s from a metal's line, less the same in that metal's own oxide, were 92% (0.23 eV) off in r²SCAN, which misses that bar, though the sources themselves scatter by 0.1 to 0.3 eV. The shifts of metal–metal bonds in GaSe and InSe had the right sign and were 33% too small, but are too few for a test. No shift at a vacancy or a hydride was checked.", "series": "XPS shifts: oxygen vacancies in amorphous In–Ga–Zn oxide (In:Ga:Zn = 1:2:1)", "cell": {"name": "cell 3, site 125", "atoms_with_no_defect": "In18 Ga36 Zn18 O99", "side_Å": 12.83, "film's_density_g/cm³": 5.66}, "charge": "0", "metals_about_the_vacant_site_in_the_perfect_film": "Ga2Zn", "atoms_within_4_Å_of_the_defect_or_described_below,_by_their_numbers_in_this_cell,_xyz_in_Å": "the vacant site: 0.00 0.00 0.00; Ga 40: -1.28 0.12 -0.79; Ga 31: 0.97 -1.13 -0.59; Zn 55: 0.71 -0.05 1.98; O 79: 1.83 -1.31 1.04; O 90: -2.90 0.20 0.23; O 116: -0.40 1.49 2.51; O 122: -1.45 1.63 -2.04; O 162: 2.60 1.45 0.47; O 74: 0.35 -2.82 -1.11; O 139: -1.81 -0.90 -2.33; O 132: 2.24 -0.90 -1.94; O 85: 1.47 1.90 -2.34; O 143: -0.41 -1.43 3.03; O 141: -1.69 2.90 0.48; Zn 56: -2.39 1.67 1.81; Ga 33: 2.13 2.69 -0.78; Zn 57: -0.29 -2.32 -2.83; O 148: -2.51 -2.50 1.04; In 6: 0.05 3.37 1.59; Zn 64: -0.93 -3.06 2.06", "atoms": [{"line": "O 1s of atom 79", "is": "the most changed O within 4 Å", "neighbours_(and_how_many_O_each_metal_has)": "Ga at 1.86 Å (3 O), Ga at 1.89 Å (5 O), Zn at 1.93 Å (4 O)", "from_the_defect_Å": 2.48, "in_the_perfect_film": "Ga at 1.82 Å (4 O), Ga at 1.84 Å (5 O), Zn at 2.05 Å (5 O)", "moved_from_there_Å": 0.18, "initial-state_shift_in_r²SCAN_eV": -0.07, "of_which_the_change_from_the_perfect_film_eV": 0.39, "shift_with_the_hole_eV": {"r²SCAN": -0.1, "LAK": -0.12, "HSE06": -0.14}}, {"line": "Ga 2p of atom 40", "is": "a metal with a share of the trapped electrons", "neighbours": "O at 1.92, 1.93 and 1.96 Å; nearest metal Ga at 2.58 Å", "from_the_defect_Å": 1.51, "in_the_perfect_film": "O at 1.79, 1.84, 1.89 and 1.89 Å; nearest metal Ga at 2.84 Å", "moved_from_there_Å": 0.33, "s_electrons_gained_in_r²SCAN": 0.1, "initial-state_shift_in_r²SCAN_eV": 0.46, "of_which_the_change_from_the_perfect_film_eV": 0.28, "shift_with_the_hole_eV": {"r²SCAN": 0.02, "LAK": 0.03, "HSE06": 0.0}}, {"line": "Ga 2p of atom 31", "is": "a metal with a share of the trapped electrons", "neighbours": "O at 1.86, 1.87 and 1.87 Å; nearest metal Ga at 2.58 Å", "from_the_defect_Å": 1.6, "in_the_perfect_film": "O at 1.82, 1.83, 1.85 and 1.85 Å; nearest metal Zn at 2.80 Å", "moved_from_there_Å": 0.32, "s_electrons_gained_in_r²SCAN": 0.05, "initial-state_shift_in_r²SCAN_eV": 0.01, "of_which_the_change_from_the_perfect_film_eV": 0.41, "shift_with_the_hole_eV": {"r²SCAN": -0.41, "LAK": -0.44, "HSE06": -0.45}}], "other_atoms_within_4_Å": {"columns": "the atom (and its neighbours), its distance from the defect in Å, its initial-state shift in r²SCAN, and the change in that from the perfect film, in eV", "rows": ["Zn 55 (4 O, was 5 O) 2.11 0.37 0.72", "O 90 (Ga3Zn) 2.92 0.51 -0.06", "O 116 (In2Zn2) 2.94 0.16 0.27", "O 122 (Ga3) 2.98 0.17 -0.15", "O 162 (InGaZn) 3.01 -0.37 0.17", "O 74 (GaZn2) 3.05 -0.34 -0.10", "O 139 (InGa2Zn) 3.08 0.41 -0.20", "O 132 (InGa2) 3.09 -0.12 -0.09", "O 85 (Ga3) 3.35 0.23 0.00", "O 143 (InGaZn2) 3.37 0.17 0.07", "O 141 (InGaZn) 3.39 -0.31 -0.10", "Zn 56 (5 O) 3.44 -0.20 -0.02", "Ga 33 (4 O) 3.52 -0.22 0.07", "Zn 57 (4 O) 3.67 0.42 -0.03", "O 148 (Ga2Zn) 3.69 0.18 0.01", "In 6 (5 O) 3.73 0.02 0.06", "Zn 64 (4 O) 3.80 -0.07 0.00"]}, "initial-state_shifts_in_r²SCAN_of_the_cell's_98_O": {"mean_change_from_the_perfect_film_of_the_12_within_4_Å_eV": 0.02, "greatest_eV": {"here": 0.88, "at_the_same_sites_in_the_perfect_film": 0.86}, "number_over_+0.8_eV": {"here": 1, "at_the_same_sites_in_the_perfect_film": 1}}, "mean_seconds_for_one_hole_on_16_vCPUs,_with_the_last_two_starting_from_r²SCAN's_orbitals": {"the start in PBEsol": 247, "r²SCAN": 369, "LAK": 386, "HSE06": 2643}, "run_times": ["r²SCAN ground state, with core levels and field gradients, in VASP, 2 runs (170 to 171 atoms): 559 to 829 s each on 16 vCPUs (Intel Xeon).", "single points with a core hole in r²SCAN, then LAK, then HSE06, in VASP, 3 runs (170 atoms): 2,966 to 4,349 s each on 16 vCPUs (AMD EPYC, Intel Xeon).", "LAK ground state, with core levels and field gradients, in VASP (170 atoms): 614 s on 16 vCPUs (AMD EPYC).", "HSE06 ground state, with core levels and field gradients, in VASP (170 atoms): 2,778 s on 16 vCPUs (Intel Xeon)."]}